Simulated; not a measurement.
{"formula": "Y2RuAg", "space_group": "P4/mmm", "property": "relaxed structure and formation energy", "method": {"name": "r²SCAN", "program": "dft", "known_error": "On alloys and other crystals with few anions or none in our tests, it missed measured formation enthalpies by 0.05 eV per atom and volumes by 1.5% on average. Its competing phases and elements may have used one too. Put on one zero, their energies agreed within 0.13 meV per atom in nine of ten, but about one magnetic run in fifty ended in another state."}, "notes": ["A learned potential took the relaxation's first steps, and DFT finished it. No distortion of lower symmetry was looked for, except any that an order of spins or orbitals brings, so the crystal may be unstable against one.", "The hull is built from a list of measured and predicted phases of these elements, in the same method. Most of those were relaxed by a learned potential and then loosely by DFT, which in a few left the potential's cell as it was.", "In our tests the cohesive energies of 22 transition metals missed by 0.4 eV per atom on average, and a compound carries its elements' errors in proportion.", "The states at the Fermi level are averaged over about 0.1 eV.", "The formation energy is relative to hcp Y (ferromagnetic in r²SCAN, unlike the real metal; the moments lower that metal by about 40 meV per Y atom), hcp Ru and fcc Ag."], "caution": "Some of these results are doubtful; see the notes after them.", "values": {"formation_energy_eV_per_atom": -0.395, "energy_above_hull_meV_per_atom": 0, "cohesive_energy_eV_per_atom": 4.75, "band_gap_eV": 0.0, "states_at_fermi_level_per_eV_per_atom": 0.53, "unenhanced_sommerfeld_coefficient_mJ_per_K2_per_mol_of_atoms": 1.24, "density_g_per_cm3": 7.38, "volume_Å3_per_atom": 21.75, "magnetic_order": "none", "dimensions_of_bonding": 3, "is_polar": false, "nearest_neighbours_Å": {"Y–Ru": 2.94, "Y–Ag": 3.16}, "neighbours": {"Y": "4 Ru at 2.94 Å, 4 Ag at 3.16 Å and 5 Y (1 at 3.31 and 4 at 3.44 Å)", "Ru": "8 Y at 2.94 Å and 4 Ru at 3.44 Å", "Ag": "8 Y at 3.16 Å and 4 Ag at 3.44 Å"}, "shortest_distances_of_other_pairs_Å": {"Ru–Ag": 3.68}, "lowest_mixture_of_other_formulas": [{"formula": "Y3Ru2Ag", "space_group": "P4/mmm", "share_of_atoms": 0.75, "formation_energy_eV_per_atom": -0.375, "structure_is_from": "Alexandria"}, {"formula": "YAg", "space_group": "Pm-3m", "share_of_atoms": 0.25, "formation_energy_eV_per_atom": -0.323, "structure_is_from": "the Materials Project"}], "energy_above_that_mixture_meV_per_atom": -34}, "structure": {"cell": {"a": 3.438, "c": 7.36}, "sites": [["Y", "2g", 0, 0, 0.2248], ["Ru", "1c", 0.5, 0.5, 0], ["Ag", "1d", 0.5, 0.5, 0.5]], "relaxed_in": "r²SCAN", "before_relaxation": {"source": "a calculated one from the Open Quantum Materials Database", "space_group": "P4/mmm", "cell": {"a": 3.444, "c": 7.406}, "sites": [["Y", "2g", 0, 0, 0.2248], ["Ru", "1c", 0.5, 0.5, 0], ["Ag", "1d", 0.5, 0.5, 0.5]]}}, "notes_on_the_results": {"notes": ["Learned potentials relaxed some other structures of this formula and put them higher, and DFT didn't calculate them, so one may still be lower. The nearest is in space group Fm-3m, and is estimated to lie about 50 meV per atom higher.", "The relaxed crystal is itself among the listed phases, one from OQMD.", "No lower state came from starting with parallel or opposed spins."]}, "run_times": {"relaxation_and_ground_state": ["The learned potential PET-MAD, first guess at the structure, which DFT may not use (4 atoms): 16 s on 4 vCPUs (Intel Xeon).", "r²SCAN single point, 11 runs: from 5 s (4 atoms, 384 k-points, light settings) to 18 s (8 atoms, 192 k-points, spin-polarised, light settings) on 4 vCPUs (AMD EPYC), summing to 1.8 min.", "r²SCAN relaxation (4 atoms, 432 k-points, 5 steps): 11 s on 4 vCPUs (AMD EPYC).", "r²SCAN relaxation (4 atoms, 2,352 k-points, 5 steps): 10 s on 16 vCPUs (AMD EPYC).", "r²SCAN single point with band energies (4 atoms, 486 k-points, bands at 228 k-points): 12 s on 4 vCPUs (AMD EPYC).", "Together these used 12 vCPU-minutes."]}}